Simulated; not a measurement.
{"formula": "Nb6Co16Ge7", "space_group": "Fm-3m", "property": "magnetic moments under pressure", "method": {"name": "r²SCAN, from cells of slightly less and more volume with the shape and atoms relaxed, at 0 K", "program": "dft", "known_error": "In our tests of r²SCAN on three strongly magnetic metals, the net moment's fall with pressure was within 12% of the measured one in two of them, but three times too small in YFe₂, and in 29 crystals whose d ln m/d ln V was 1 or more, another meta-GGA found no magnetic order in half, and typically differed by a factor of two in the rest."}, "notes": ["The remaining notes are on the crystal's structure and ground state.", "r²SCAN puts the magnetic metals Cr, Fe and Co too low in energy beside many of their compounds, so one that has been made can seem unstable, most of all where that element is among its competing phases.", "r²SCAN can give a metal moments that are too large, or that the real one lacks, and can choose the wrong order."], "values": {"log_moment_slope_with_log_volume": 1.88, "hydrostatic_bulk_modulus_GPa": 207}, "structure": {"cell": {"a": 11.364}, "sites": [["Nb", "24e", 0.2977, 0, 0], ["Co", "32f", 0.1191, 0.1191, 0.1191], ["Co", "32f", 0.3289, 0.3289, 0.3289], ["Ge", "4a", 0, 0, 0], ["Ge", "24d", 0, 0.25, 0.25]], "relaxed_in": "r²SCAN", "starting_structure": "a calculated one from the Materials Project"}, "ground_state": {"method": "r²SCAN", "program": "dft", "energy_above_hull_meV_per_atom": 111, "magnetic_order": "antiferromagnetic"}, "notes_on_the_results": {"notes": ["With 2% less and more volume (steps of 0.02 in ln V), and the shape and atoms relaxed, in the same magnetic order, the pressure changes by +4.33 and −3.95 GPa, which is a bulk modulus of 207 GPa.", "The integral of the spin density's size, which is 0.77 μB per atom, changes by −3.83% when squeezed and by +3.68% when stretched, so d ln m/d ln V is 1.88."]}, "run_times": {"this_property": ["r²SCAN relaxation in a fixed cell, 3 runs (29 atoms, 6×6×6 k-mesh, spin-polarised): from 80 s (3 steps) to 1.9 min (4 steps) on 16 vCPUs (AMD EPYC), summing to 4.8 min."]}}